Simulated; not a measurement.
{"formula": "BaZnGa", "space_group": "Imm2", "property": "relaxed structure and formation energy", "method": {"name": "r²SCAN", "program": "dft", "known_error": "On alloys and other crystals with few anions or none in our tests, it missed measured formation enthalpies by 0.05 eV per atom and volumes by 1.5% on average. Its competing phases and elements may have used any of our builds. Put on one zero, their energies agreed within 0.13 meV per atom in nine of ten, but about one magnetic run in fifty ended in another state."}, "notes": ["The hull is built from a list of measured and predicted phases of these elements, in the same method. Most of those were relaxed by a learned potential and then loosely by DFT, which in a few left the potential's cell as it was.", "The states at the Fermi level are averaged over about 0.1 eV.", "A label such as Ba1 counts that element's sites, in the structure's order.", "The formation energy is relative to bcc Ba, hcp Zn and α-Ga.", "Our list of phases has no other structure of this formula, so none was compared."], "structure": {"cell": {"a": 4.808, "b": 8.16, "c": 8.046}, "sites": [["Ba", "2a", 0, 0, 0], ["Ba", "2b", 0, 0.5, 0.0919], ["Zn", "4d", 0, 0.2001, 0.3842], ["Ga", "4d", 0, 0.3242, 0.7181]], "relaxed_in": "r²SCAN", "before_relaxation": {"source": "a calculated one from the Alexandria database", "space_group": "Imm2", "cell": {"a": 4.876, "b": 8.205, "c": 8.128}, "sites": [["Ba", "2a", 0, 0, 0], ["Ba", "2b", 0, 0.5, 0.0914], ["Zn", "4d", 0, 0.1982, 0.3838], ["Ga", "4d", 0, 0.3237, 0.717]]}}, "values": {"formation_energy_eV_per_atom": -0.374, "energy_above_hull_meV_per_atom": 42, "cohesive_energy_eV_per_atom": 2.49, "band_gap_eV": 0.0, "states_at_fermi_level_per_eV_per_atom": 0.43, "unenhanced_sommerfeld_coefficient_mJ_per_K2_per_mol_of_atoms": 1.01, "density_g_per_cm3": 5.73, "volume_Å3_per_atom": 26.31, "magnetic_order": "none", "dimensions_of_bonding": 3, "is_polar": true, "nearest_neighbours_Å": {"Zn–Ga": 2.76, "Ba–Ga": 3.3}, "neighbours": {"Ba1": "6 Ga (4 at 3.30 and 2 at 3.48 Å), 6 Zn (2 at 3.50 and 4 at 3.55 Å) and 4 Ba (2 at 4.07 and 2 at 4.15 Å)", "Ba2": "6 Ga (2 at 3.33 and 4 at 3.72 Å), 6 Zn (4 at 3.35 and 2 at 3.39 Å) and 4 Ba (2 at 4.07 and 2 at 4.15 Å)", "Zn": "3 Ga (2 at 2.76 and 1 at 2.87 Å), 1 Zn at 3.27 Å and 6 Ba at 3.35 to 3.55 Å", "Ga": "3 Zn (2 at 2.76 and 1 at 2.87 Å), 1 Ga at 2.87 Å and 6 Ba at 3.30 to 3.72 Å"}, "lowest_mixture_of_other_formulas": [{"formula": "Ba5Ga6", "space_group": "P6_3/mcm", "share_of_atoms": 0.55, "formation_energy_eV_per_atom": -0.515, "structure_is_from": "the Materials Project"}, {"formula": "BaZn5", "space_group": "Cmcm", "share_of_atoms": 0.4, "formation_energy_eV_per_atom": -0.26, "structure_is_from": "the Materials Project"}, {"formula": "BaGa2", "space_group": "P6/mmm", "share_of_atoms": 0.05, "formation_energy_eV_per_atom": -0.577, "structure_is_from": "the Materials Project"}], "energy_above_that_mixture_meV_per_atom": 42}, "notes_on_the_results": {"notes": ["DFT reaches this structure both by itself and after a learned potential has taken the relaxation's first steps. No distortion of lower symmetry was looked for, except any that an order of spins or orbitals brings, so the crystal may be unstable against one.", "No lower state came from starting with parallel spins."]}, "run_times": {"relaxation_and_ground_state": ["The learned potential PET-MAD, first guess at the structure, which DFT may not use (6 atoms): 17 s on 4 vCPUs (AMD EPYC).", "r²SCAN single point, 6 runs (6 atoms): from 11 s (180 k-points, light settings) to 26 s (576 k-points) on 4 vCPUs (AMD EPYC), summing to 1.7 min.", "r²SCAN relaxation, 3 runs (6 atoms): from 13 s (96 k-points, 4 steps) to 42 s (256 k-points, 9 steps) on 4 vCPUs (AMD EPYC), summing to 72 s.", "r²SCAN single point with band energies (6 atoms, 320 k-points, bands at 224 k-points): 16 s on 16 vCPUs (AMD EPYC).", "Together these used 17 vCPU-minutes."]}}